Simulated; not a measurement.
{"formula": "MnSbO4", "space_group": "Cmmm", "property": "altermagnetism and spin splitting", "method": {"name": "r²SCAN+U (U = 1.7 eV on Mn)", "program": "dft", "known_error": "Its classing of a given order agreed with a second analysis for all 137 antiferromagnets in our tests, so it is as sure as the calculated order and structure."}, "notes": ["These values belong to the calculated collinear order, which may well not be the real one, and another order would have others.", "The values leave out spin–orbit coupling.", "The remaining notes are on the crystal's structure and ground state.", "In our tests on oxides, the gap in r²SCAN with a U missed measured ones by 0.5 eV on average, and was about as often too wide as too narrow.", "r²SCAN+U can choose the wrong magnetic order, or give one to a crystal that really has none."], "structure": {"cell": {"a": 6.445, "b": 7.066, "c": 3.001}, "sites": [["Mn", "2a", 0, 0, 0], ["Sb", "2c", 0.5, 0, 0.5], ["O", "4h", 0.1906, 0, 0.5], ["O", "4i", 0, 0.3164, 0]], "relaxed_in": "r²SCAN+U (U = 1.7 eV on Mn)", "starting_structure": "a calculated one from the Alexandria database"}, "values": {"is_altermagnet": false, "largest_spin_moment_within_a_sphere_μB": 3.37}, "ground_state": {"method": "r²SCAN+U", "program": "dft", "energy_above_hull_meV_per_atom": 0, "magnetic_order": "antiferromagnetic"}, "notes_on_the_results": {"notes": ["In the calculated order, spins are opposed in all of the Mn–Mn pairs at 3.00 Å. The real crystal's pattern can be another.", "It isn't an altermagnet, since a translation takes one spin's atoms to the other's, which makes the two spins' bands the same at every k-point. None of the orders that were searched is one."]}}